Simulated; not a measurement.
{"formula": "Cu2MnGeS4", "space_group": "Pmn2_1", "property": "piezoelectric response", "method": {"name": "r²SCAN, from the Berry phases and stresses of strained cells, the Born charges and the vibrations at Γ, at 0 K, with those charges from Berry phases, and with the electronic permittivity in PBEsol+U (U = 3.9 eV on Mn), in its magnetic order and averaged over that order's domains", "program": "dft", "known_error": "In our tests of r²SCAN on three crystals like wurtzite, d₃₃ was 2 to 20% from the measured one, and a soft crystal's coefficients, or those whose electrons' and atoms' parts largely cancel, can be much further off; none of those tests was on a magnet."}, "notes": ["The coefficients are the independent ones of one structural domain, in Voigt's notation, with x along a and y in the plane of a and b. e is for a held strain, and d for a free crystal.", "The remaining notes are on the crystal's structure and ground state.", "r²SCAN can choose the wrong magnetic order, or give one to a crystal that really has none."], "caution": "Some of these results are doubtful; see the notes after them.", "values": {"largest_longitudinal_e_C_per_m2": 0.23, "largest_longitudinal_d_pC_per_N": 2.7, "largest_shear_d_pC_per_N": 3.8, "size_of_hydrostatic_d_pC_per_N": 0.4, "largest_longitudinal_g_mV_m_per_N": 26.9, "largest_thickness_coupling_k2_percent": 0.4, "largest_shear_thickness_coupling_k2_percent": 0.6, "largest_clamped_film_e31f_C_per_m2": 0.22, "largest_harvesting_figure_GPa": 0.5, "e_C_per_m2": {"e15": -0.04, "e24": -0.07, "e31": -0.14, "e32": -0.13, "e33": 0.23}, "d_pC_per_N": {"d15": -1.7, "d24": -2.6, "d31": -1.5, "d32": -1.6, "d33": 2.7}, "elastic_constants_GPa": {"C11": 121, "C12": 58.7, "C13": 50.5, "C22": 114, "C23": 50.2, "C33": 144, "C44": 25.6, "C55": 24.8, "C66": 26.7}}, "structure": {"cell": {"a": 7.569, "b": 6.468, "c": 6.216}, "sites": [["Cu", "4b", 0.2495, 0.1734, 0], ["Mn", "2a", 0, 0.3398, 0.4939], ["Ge", "2a", 0, 0.6732, 0.9934], ["S", "2a", 0, 0.3432, 0.8822], ["S", "2a", 0, 0.6865, 0.3552], ["S", "4b", 0.2385, 0.8403, 0.8668]], "relaxed_in": "r²SCAN", "starting_structure": "a calculated one from the Materials Project"}, "ground_state": {"method": "r²SCAN", "program": "dft", "energy_above_hull_meV_per_atom": 0, "magnetic_order": "antiferromagnetic"}, "notes_on_the_results": {"notes": ["Perturbation theory here doesn't take r²SCAN with spin, so the electronic permittivity, on which k² and g rest in part, is PBEsol+U's. HSE06 gave no electronic permittivity. One of its runs stopped before its end. So PBEsol stood in for HSE06, with a U of 3.9 eV on Mn. In our tests PBEsol+U's value was 8 to 34% above HSE06's in seven magnets, and 81% in one with a narrow gap, so it doesn't compare well with another crystal's in HSE06.", "The longitudinal e is largest in size along c, at +0.23 C/m². Of that, −0.58 comes from the electrons with the atoms held, and +0.81 from the atoms' shifts.", "A plate's most nearly longitudinal thickness vibration has a coupling k² of up to 0.4%, with the plate's normal along c. Along it, the static permittivity with the cell held is 11.1, and the stiffness against stretching is 144 GPa. A shear thickness vibration's k² is up to 0.6%, with the normal along (x, y, z) = (0.00, 0.56, 0.83). Its motion is along (x, y, z) = (0.00, 0.90, −0.44), with an e of 0.14 C/m² in size and a stiffness at zero field of 35.8 GPa. The static permittivity along that normal is 10.8.", "In a film that its substrate holds in the plane, the transverse coefficient e₃₁,f, which is the charge on its faces for a stretch in the plane, is up to 0.22 C/m² in size, with the film's normal along c. With that normal, e₃₁,f is −0.22 C/m² for a stretch along (x, y, z) = (1.00, 0.00, 0.00), against −0.21 for one across that. Of the −0.22, +0.43 comes from the electrons with the atoms held, and −0.65 from the atoms' shifts. The harvesting figure e₃₁,f²/ε is up to 0.5 GPa, with the normal along c, where the film's relative permittivity is 11.1.", "In size, the largest longitudinal d is 2.7 pC/N, along c. The largest voltage coefficient g of a plate with electrodes on its faces, which is d over the free crystal's permittivity, both along its normal, is 26.9 mV m/N, along c. The largest shear coefficient of any cut is 3.8 pC/N in size, with the field along (x, y, z) = (0.00, 0.52, 0.85), and the shear in a plane that contains the field. The hydrostatic coefficient, which is the polarisation that an equal pressure on all sides gives, is 0.4 pC/N in size. For a field along the polar axis, in whichever sense gives the larger result, the least of the three principal strain coefficients is −1.6 pC/N.", "The electrons' and the atoms' parts largely cancel, so e and the figures that follow from it are rough.", "For comparison, the crystal was relaxed again and calculated wholly in PBEsol, with a U of 3.9 eV on Mn. Its volume there is 1.0% smaller. That gives a largest longitudinal e of 0.22 C/m² and d of 2.7 pC/N. That relaxation, and any run in PBEsol with phonons or Berry phases, count in this record's times, but not in its values.", "The remaining notes are on the crystal's structure and ground state.", "Without a U, the gap in r²SCAN of a compound with moments on an open d shell can be several times too narrow."]}, "run_times": {"this_property": ["r²SCAN finite-difference Γ-point phonons with their ground state (32 atoms, 48 k-points, spin-polarised): 1.9 h on 16 vCPUs (AMD EPYC).", "r²SCAN single point with Berry-phase polarisation, 58 runs (32 atoms, spin-polarised): from 5.8 min (80 k-points) to 16 min (96 k-points) on 16 vCPUs, summing to 11 h.", "HSE06 single point (32 atoms, 16 k-points, spin-polarised): 2.8 min on 16 vCPUs (AMD EPYC).", "HSE06 DFPT permittivity and Born charges with their ground state, unfinished (32 atoms, 16 k-points, spin-polarised): 15 h on 32 vCPUs (AMD EPYC).", "PBEsol+U single point (32 atoms, 16 k-points, spin-polarised): 29 s on 4 vCPUs (AMD EPYC).", "PBEsol+U single point, 3 runs (32 atoms, spin-polarised): from 43 s (72 k-points) to 52 s (96 k-points) on 16 vCPUs (AMD EPYC), summing to 2.3 min.", "PBEsol+U single point with band energies, 4 runs (32 atoms, 72 k-points, spin-polarised): from 48 s (bands at 5 k-points) to 3.5 min (bands at 102 k-points) on 16 vCPUs, summing to 7.7 min.", "PBEsol+U DFPT permittivity and Born charges with their ground state (32 atoms, 48 k-points, spin-polarised): 11 min on 32 vCPUs (AMD EPYC).", "PBEsol+U relaxation (32 atoms, 32 k-points, spin-polarised, 6 steps): 40 s on 16 vCPUs (AMD EPYC).", "PBEsol+U DFPT Γ-point phonons, permittivity and Born charges with their ground state (32 atoms, 50 k-points, spin-polarised): 5.6 h on 32 vCPUs (AMD EPYC).", "PBEsol+U single point with Berry-phase polarisation, 9 runs (32 atoms, 175 k-points, spin-polarised): 8.2 to 21 min each on 32 vCPUs (AMD EPYC), summing to 2.1 h.", "Together these used 936 vCPU-hours."]}}